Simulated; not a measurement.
{"formula": "La2MgNi2", "space_group": "P4/mbm", "property": "Raman spectrum", "method": {"name": "harmonic modes at Γ, from force constants by perturbation theory in r²SCAN", "program": "The DFT code, with our own scripts for the modes and their symmetries", "known_error": "In our tests on 8 metals, half of 23 measured Raman lines were met within 2.1%, but three were 13 to 15% off."}, "notes": ["The lines' areas aren't calculated.", "The k-points can move a metal's low modes far: in our tests a denser mesh raised one by half in one metal, and made a large imaginary one real in another."], "caution": "Some of these results are doubtful; see the notes after them.", "structure": {"cell": {"a": 7.632, "c": 3.89}, "sites": [["La", "4g", 0.1732, 0.6732, 0], ["Mg", "2b", 0, 0, 0.5], ["Ni", "4h", 0.3809, 0.8809, 0.5]], "relaxed_in": "r²SCAN", "starting_structure": "a calculated one from the Materials Project"}, "values": {"lines_allowed_by_symmetry": 8, "strongest_line_cm-1": null, "strongest_line_percent_of_area": null, "strongest_line_efficiency_1e-9_per_cm_per_sr": null, "total_efficiency_1e-9_per_cm_per_sr": null, "lines": [{"frequency_cm-1": 59, "symmetry": "A1g", "kinetic_energy_and_motion": "La 80%, Ni 20%"}, {"frequency_cm-1": 63, "symmetry": "B1g", "kinetic_energy_and_motion": "Ni 99%"}, {"frequency_cm-1": 73, "symmetry": "Eg", "kinetic_energy_and_motion": "La 88%"}, {"frequency_cm-1": 77, "symmetry": "B1g", "kinetic_energy_and_motion": "La 99%"}, {"frequency_cm-1": 101, "symmetry": "Eg", "kinetic_energy_and_motion": "Ni 88%"}, {"frequency_cm-1": 104, "symmetry": "B2g", "kinetic_energy_and_motion": "Ni 65%, La 35%"}, {"frequency_cm-1": 133, "symmetry": "A1g", "kinetic_energy_and_motion": "Ni 80%, La 20%"}, {"frequency_cm-1": 139, "symmetry": "B2g", "kinetic_energy_and_motion": "La 65%, Ni 35%"}], "optical_modes_by_where_symmetry_allows_them": {"Raman": "2A1g + 2B1g + 2B2g + 2Eg", "infrared": "2A2u + 5Eu", "neither Raman nor infrared": "A1u + 2A2g + 2B1u"}}, "ground_state": {"method": "r²SCAN", "program": "dft", "energy_above_hull_meV_per_atom": 0, "magnetic_order": "none"}, "notes_on_the_results": {"notes": ["In r²SCAN the crystal has no gap, so any laser would be in resonance.", "A separate calculation of its harmonic spectrum, by frozen waves, found no imaginary mode at its own wavevectors.", "The remaining notes are on the crystal's structure and ground state.", "Learned potentials relaxed some other structures of this formula and put them higher, and DFT didn't calculate them, so one may still be lower."]}, "run_times": {"this_property": ["r²SCAN DFPT Γ-point phonons with their ground state (10 atoms, 400 k-points): 14 min on 16 vCPUs (AMD EPYC)."]}}